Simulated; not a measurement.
{"formula": "Ba2SrGa2Sn2", "space_group": "Immm", "property": "Mössbauer parameters", "of": {"nucleus": "119Sn"}, "method": {"name": "r²SCAN", "program": "dft", "known_error": "In our tests its isomer shifts missed 27 measured ones by 0.12 mm/s on average, and its splittings were typically a quarter off, and too large for tin(II)."}, "notes": ["The parameters are for atoms at rest. Velocities are for the γ ray of 23.87 keV. The splitting has the sign of eQVzz, for the excited level's tabulated quadrupole moment Q of −132 mb (Stone, IAEA, INDC(NDS)-0833, 2021).", "The isomer shift is against CaSnO₃ or SnO₂, from the density at the nucleus by a straight line that is fitted to the measured shifts of 27 sites. How well it ranks similar crystals hasn't been tested.", "Spin–orbit coupling is left out, which can move the gradients at and beside Sn. In our tests it moved some heavy elements' by next to nothing, and Bi's in Bi₂Se₃ by over half."], "structure": {"cell": {"a": 4.558, "b": 5.09, "c": 20.394}, "sites": [["Ba", "4i", 0, 0, 0.1801], ["Sr", "2b", 0, 0.5, 0.5], ["Ga", "4j", 0.5, 0, 0.4412], ["Sn", "4i", 0, 0, 0.3673]], "relaxed_in": "r²SCAN", "starting_structure": "a calculated one from the Open Quantum Materials Database"}, "values": {"sites": {"Sn": {"isomer_shift_mm_per_s": 1.92, "quadrupole_splitting_mm_per_s": 0.94, "Vzz_1e21_V_per_m2": -10.4, "asymmetry": 0.76, "Vzz_axis": "along b"}}}, "ground_state": {"method": "r²SCAN", "program": "dft", "energy_above_hull_meV_per_atom": 26, "magnetic_order": "none"}, "notes_on_the_results": {"notes": ["By Löwdin's projections, Sn's valence shell holds 1.30 s and 2.99 p electrons, of which the p orbital along the axis of Vzz holds 1.11 electrons, and the two across it 0.94 each on average. These counts move charge from anions to cations, so they compare only between sites with like neighbours, and to about 0.03 electron. In our tests an imbalance of under 0.2 electron followed the gradient poorly. In a few test crystals an s electron was worth about +3.6 mm/s of shift, and a p electron −0.4."]}, "run_times": {"this_property": ["r²SCAN single point with electric field gradients, 2 runs (7 atoms): 11 s (784 k-points) and 21 s (1,728 k-points) on 16 vCPUs (AMD EPYC).", "r²SCAN single point (7 atoms, 384 k-points): 29 s on 4 vCPUs (AMD EPYC).", "Together these used 10 vCPU-minutes."]}}